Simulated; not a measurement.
{"formula": "Bi2Pd(SeO3)4", "space_group": "P2_1/c", "property": "refractive index and optical absorption", "method": {"name": "r²SCAN by independent particles, moved to HSE06's gap, without excitons, local fields, phonons or spin–orbit coupling", "program": "dft", "known_error": "In our tests on 54 crystals with direct gaps over 1.2 eV, it missed the refractive index measured below the gap by 3% on average, while Abbe numbers were about a quarter too high, and absorption near the edge was often only half the measured."}, "notes": ["If p, d or f levels of Bi form a band edge, spin–orbit coupling mixes them, which can brighten a weak or forbidden transition, though not one that parity forbids, and can shrink the spread between polarisations.", "If this gap lies between the filled and the empty d levels of Pd, excitations within that shell can absorb light far below it.", "The onsets share the error of HSE06's gap. We have no test on such crystals, and in our tests on nine compounds of Pd, Pt or Ir without moments, none an oxide, fluoride or chloride, HSE06 missed the measured gap by 0.3 eV on average, either way."], "caution": "Some of these results are doubtful; see the notes after them.", "values": {"refractive_index_at_long_wavelengths": 1.99, "electronic_permittivity": 3.98, "refractive_index_at_589_nm": 2.04, "refractive_index_at_589_nm_by_polarisation": {"perpendicular to the bc plane": 2.01, "along b": 2.02, "along c": 2.1}, "birefringence_at_long_wavelengths": 0.078, "birefringence_at_589_nm": 0.087, "abbe_number": 29, "onset_of_direct_absorption_at_1_per_μm_eV": 3.96, "onset_above_band_gap_eV": 0.1, "onset_of_direct_absorption_at_10_per_μm_eV": 4.91, "direct_absorption_at_589_nm_per_μm": 0, "efficiency_of_an_ideal_solar_cell_0.5_μm_thick_by_direct_absorption_percent": 0.1}, "structure": {"cell": {"a": 10.84, "b": 7.235, "c": 8.133, "beta": 109.7}, "sites": [["Bi", "4e", 0.4063, 0.122, 0.2563], ["Pd", "2a", 0, 0, 0], ["Se", "4e", 0.135, 0.1703, 0.3876], ["Se", "4e", 0.3151, 0.6738, 0.3633], ["O", "4e", 0.0647, 0.119, 0.8201], ["O", "4e", 0.1557, 0.0984, 0.194], ["O", "4e", 0.2963, 0.2178, 0.4802], ["O", "4e", 0.3257, 0.6166, 0.5698], ["O", "4e", 0.4078, 0.5151, 0.3044], ["O", "4e", 0.427, 0.6445, 0.9194]], "relaxed_in": "r²SCAN", "starting_structure": "a calculated one from the Materials Project"}, "ground_state": {"method": "r²SCAN", "program": "dft", "energy_above_hull_meV_per_atom": 0, "magnetic_order": "none"}, "notes_on_the_results": {"notes": ["Every transition is moved up by 1.53 eV, which makes the least direct gap 3.88 eV, as in HSE06. That is also its band gap, to within 0.02 eV.", "The transition across r²SCAN's least direct gap, at Γ, is forbidden or nearly so: its Kane energy 2|p|²/m is under 0.01 eV. The first transition at that point whose mean Kane energy is 1 eV or more lies 2.33 eV higher.", "Some polarisation reaches 1 per μm at 3.93 eV, and at 4.65 eV all of them do, a spread of 0.72 eV. The first polarisation lies at 7° from c and the last at 5° from a, 68° apart.", "Up to 11 eV, the mean ε₂, smoothed, has a peak of 5.9 at 6.8 eV.", "Spin–orbit coupling, which is left out, narrows the least direct gap by 0.11 eV, and may move the onsets by as much.", "The remaining notes are on the crystal's structure and ground state.", "Without spin–orbit coupling, a wide gap in r²SCAN of an oxide of Bi is typically within about 10% of the measured edge of absorption."]}, "run_times": {"this_property": ["HSE06 single point with band energies (38 atoms, 18 k-points, bands at 6 k-points): 59 s on 32 vCPUs (AMD EPYC).", "r²SCAN single point with independent-particle optics, 2 runs (38 atoms, 36 k-points): 40 s (1 k-point for the optics, 66 empty bands) and 9.8 min (133 empty bands) on 16 vCPUs (AMD EPYC).", "Together these used 3.3 vCPU-hours."]}}